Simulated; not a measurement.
{"formula": "AgRuF6", "space_group": "R-3", "property": "surface energy and band edges", "of": {"face": "(0 0 0 1)", "termination": "half a plane of F, with half a plane of Ru at 1.09 Å, half a plane of F at 2.19 Å and Ag at 3.61 Å beneath it as cut"}, "method": {"name": "r²SCAN on a slab", "program": "dft"}, "notes": ["The cut isn't flat, but goes round some atoms.", "The cut breaks 12.8 Ag–F (2.38 Å) bonds per nm², for the two new faces together.", "The slab is bare and stoichiometric. A learned potential (PET-OMat) chose its cut and starting positions, from which r²SCAN relaxed it, with its middle held.", "The remaining notes are on the crystal's structure and ground state.", "r²SCAN can choose the wrong magnetic order, or give one to a crystal that really has none."], "caution": "Some of these results are doubtful; see the notes after them.", "values": {"surface_energy_J_per_m2": null, "ionisation_energy_eV": null, "electron_affinity_eV": null}, "structure": {"cell": {"a": 5.192, "c": 15.069}, "sites": [["Ag", "3a", 0, 0, 0], ["Ru", "3b", 0, 0, 0.5], ["F", "18f", 0.0174, 0.3022, 0.4274]], "relaxed_in": "r²SCAN", "starting_structure": "a calculated one from the Alexandria database", "slab": {"atoms": 64, "thickness_A": 20.1, "surface_cell": {"a": 5.19, "b": 8.99, "gamma": 90.0}}}, "ground_state": {"method": "r²SCAN", "program": "dft", "energy_above_hull_meV_per_atom": 0, "magnetic_order": "antiferromagnetic"}, "notes_on_the_results": {"notes": ["More than 3.5 Å below the face, neighbouring atoms move 0.6 Å against each other as the slab relaxes, so it may no longer be a piece of this crystal. So its figures are unreliable, and none is given as a value.", "The remaining notes are on the crystal's structure and ground state.", "Without a U, the gap in r²SCAN of a compound with moments on an open d shell can be several times too narrow.", "The ground state leaves out spin–orbit coupling, which is strong on Ru, and can change or remove the moments, and with them the order and any gap."], "on_the_method": {"known_error": "None applies, since it gives no value."}}, "run_times": {"this_property": ["The learned potential PET-OMat, first guess at the structure, which DFT may not use (16 atoms): 8 s on 4 vCPUs (Intel Xeon).", "The learned potential PET-OMat, screening and relaxations of candidate slabs, 4 runs: from 2.2 min (at most 96 atoms, 1 face) to 8.4 min (at most 96 atoms, 12 faces) on 16 vCPUs, summing to 17 min.", "r²SCAN relaxation in a fixed cell, 7 runs (spin-polarised, cell with vacuum): from 75 s (48 atoms, 6 k-points, 8 steps) to 8.1 min (64 atoms, 15 k-points, 16 steps) on 16 vCPUs (AMD EPYC), summing to 18 min.", "r²SCAN single point, 12 runs (spin-polarised): from 10 s (16 atoms, 81 k-points) to 2.7 min (64 atoms, 24 k-points, cell with vacuum) on 16 vCPUs (AMD EPYC), summing to 12 min.", "r²SCAN single point with band energies, 3 runs (spin-polarised, cell with vacuum): from 2.8 min (96 atoms, 9 k-points, bands at 14 k-points) to 4.3 min (64 atoms, 24 k-points, bands at 29 k-points) on 16 vCPUs (AMD EPYC), summing to 10 min.", "r²SCAN single point with band energies (16 atoms, 30 k-points, bands at 1 k-point, spin-polarised): 25 s on 4 vCPUs (AMD EPYC).", "HSE06 single point with band energies (16 atoms, 30 k-points, bands at 6 k-points, spin-polarised): 55 s on 16 vCPUs (AMD EPYC).", "HSE06 single point, 2 runs (spin-polarised, cell with vacuum): 3.3 min (64 atoms, 4 k-points) and 3.5 min (48 atoms, 6 k-points) on 16 vCPUs (AMD EPYC).", "Together these used 17 vCPU-hours.", "These runs were for 4 cuts of its faces together."]}}